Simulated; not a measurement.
{"formula": "BaRh12P6", "space_group": "R-3m", "property": "orbital make-up of the electronic states", "method": {"name": "r²SCAN, with Löwdin's projections of the states", "program": "our DFT code", "known_error": "In our tests on 61 crystals, our DFT code and VASP agreed within 0.05 eV on a centre and 1 point on a share nine times in ten, but another choice of orbitals often changes a share by 10 to 60% of itself, and typically moves a centre by 0.1 eV, or by 0.3 for an early metal's d and 0.7 for a metal's p."}, "notes": ["Our DFT code projects the states on free atoms' orbitals, made orthogonal by Löwdin's method, and our own script averages over energy, so counts and shares are approximate.", "A shell's centre is the mean energy of the middle 80% of its filled states, over all its element's atoms, and its marks are the means around their 10% and 90% points. Its count includes its share of the bonds, so a formally empty shell has one too.", "Energies are from the Fermi level, and states are counted down to −12 eV, or −17 for Ba 5p and P 3p. A shell may have gaps between its marks, so its centre is a mean and needn't be a level. Weight in a distant band can pull a mark far out, and the centre too.", "Densities of states are of both spins, and are converged to about 5%, except beside narrow peaks and in dips. Those at the Fermi level are averaged over about 0.1 eV, so beside a steep edge they take in its tail.", "The rest of the states lies in shells that aren't named, such as most elements' outer s, or in no orbital, as between the atoms. Most metals' empty p shells aren't projected on, so their neighbours' counts and shares take in part of that weight.", "The empty d shell of Ba is projected on for the shares, and not for the counts.", "The d shell of Ba is wide enough to take in part of the neighbours' states, so its weight at the Fermi level can be too high.", "These states are calculated without spin–orbit coupling, which would split Ba 5p."], "structure": {"cell": {"a": 11.066, "c": 8.3}, "sites": [["Ba", "3a", 0, 0, 0], ["Rh", "18g", 0.368, 0, 0.5], ["Rh", "18h", 0.0943, 0.9057, 0.3712], ["P", "18h", 0.1372, 0.8628, 0.6291]], "relaxed_in": "r²SCAN", "starting_structure": "a calculated one from the Alexandria database"}, "values": {"filled_shells": {"Ba 5p": {"electrons_per_atom": 6.0, "centre_eV": -13.77, "lower_mark_eV": -13.9, "upper_mark_eV": -13.2}, "Rh 4d": {"electrons_per_atom": 8.2, "centre_eV": -3.06, "lower_mark_eV": -6.0, "upper_mark_eV": -0.9}, "P 3p": {"electrons_per_atom": 3.4, "centre_eV": -5.8, "lower_mark_eV": -7.5, "upper_mark_eV": -2.5}}, "states_at_the_fermi_level_per_eV_per_atom": 0.54, "mean_states_per_eV_per_atom_in_ranges_from_the_fermi_level": {"−1.5 to 0 eV": 0.74, "−0.3 to 0 eV": 0.51, "0 to 0.3 eV": 0.52, "0 to 1.5 eV": 0.45}, "shares_at_the_fermi_level_percent": {"Rh 4d": 83, "P 3p": 10, "Ba 5d": 2, "the rest": 6}, "states_at_the_fermi_level_per_eV_per_atom_of_its_element": {"Ba 5d": 0.16, "Rh 4d": 0.7, "P 3p": 0.16}}, "ground_state": {"method": "r²SCAN", "program": "our DFT code", "energy_above_hull_meV_per_atom": 77, "magnetic_order": "none"}, "notes_on_the_results": {"notes": ["Within 1.5 eV of the Fermi level the density of states, per eV and atom and averaged over about 0.1 eV, is highest (1.05) at −0.85 eV. Within 1.5 eV of the Fermi level it is lowest (0.31) at +1.00 eV."]}, "run_times": {"this_property": ["Our DFT code, r²SCAN single point with density of states, 2 runs (19 atoms, 6×6×6 k-mesh, 11×11×11 k-mesh for the density of states): 54 to 84 s each on 16 vCPUs (Intel Xeon).", "Of these, the runs added for the analysis of the shells (methods run: r²SCAN) used 22 vCPU-minutes.", "Of these, the runs added for the analysis of the Fermi level (methods run: r²SCAN) used 14 vCPU-minutes.", "A calculation may also rest on runs that weren't added for it."]}}